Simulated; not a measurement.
{"series": "Guests as interstitials at the coincidence interface of Si-terminated NiSi2(111) with Ti-terminated TiN(111)", "what_changes": "the guest", "about": "These values are gathered from the members' own records, and the series may have further members that aren't given here. A pair of members is compared in the methods that have both. The methods disagree on it if two put it in opposite orders, each by more than any stated margin, and it's otherwise too close to tell if one is within that margin. Signs are counted likewise. A percentage is null where the mean size is within the margin. Agreement between methods doesn't show that they're right.", "quantities": [{"quantity": "segregation energy, in eV: the guest's lowest form at the interface less its lowest in the bulk, so negative where it's bound", "methods_and_checks": ["r²SCAN relaxations, from a learned potential's search, with the other methods as single points on those structures, scaled to their own lattices. They're at 0 K, with one guest in a small periodic cell. A guest is kept to its named sort of site, in the bulk too, though it may prefer another. In our tests on 6 cases at interfaces, twice the area moved the lowest segregation energy by 0.04 eV on average (8% of the mean size, and at most 0.11 eV), and the change in the work of separation by 0.07 eV on average (8% of the mean size, and at most 0.18 eV). Harder searches on other potentials found a form over 0.05 eV lower, in the bulk or at the interface, in none of 20 random cases, and on the faces in 4 of 20. None of those tests had a compound wire or SiO2. An added guest in a conducting compound has many forms. Too few measurements could be compared to pass or fail our segregation energies at interfaces. Against the only one, a loosely measured enthalpy at Al's interface with Al₂O₃, r²SCAN bound the guest too weakly, by 57% of the measured size."], "members": [{"member": "H as an interstitial", "r²SCAN": -2.06, "PBEsol": -1.74, "RPBE": -1.81}, {"member": "B as an interstitial", "r²SCAN": -3.2, "PBEsol": -3.17, "RPBE": -2.75}, {"member": "C as an interstitial", "r²SCAN": -2.39, "PBEsol": -2.25, "RPBE": -2.16}, {"member": "N as an interstitial", "r²SCAN": -2.28, "PBEsol": -2.21, "RPBE": -2.06}, {"member": "O as an interstitial", "r²SCAN": -2.01, "PBEsol": -1.89, "RPBE": -1.76}, {"member": "F as an interstitial", "r²SCAN": -2.59, "PBEsol": -2.08, "RPBE": -2.26}], "agreement": {"margin": 0.05, "all methods": {"on_each_member's_sign": {"agree": 6, "disagree": 0}, "on_each_pair's_order": {"agree": 11, "disagree": 2, "too_close_to_tell": 2}}, "PBEsol against r²SCAN": {"on_each_member's_sign": {"agree": 6, "disagree": 0}, "on_each_pair's_order": {"agree": 11, "disagree": 2, "too_close_to_tell": 2}, "mean_difference": 0.198, "mean_absolute_difference_as_percent_of_the_mean_size": 8.2, "mean_absolute_difference_in_changes_between_members_as_percent_of_their_mean_size": 41.4}, "RPBE against r²SCAN": {"on_each_member's_sign": {"agree": 6, "disagree": 0}, "on_each_pair's_order": {"agree": 14, "disagree": 0, "too_close_to_tell": 1}, "mean_difference": 0.288, "mean_absolute_difference_as_percent_of_the_mean_size": 11.9, "mean_absolute_difference_in_changes_between_members_as_percent_of_their_mean_size": 19.0}}}, {"quantity": "change in the ideal work of separation, in eV for each guest, when the interface is parted into two free faces, with the guest on the face of the wire", "methods_and_checks": ["r²SCAN relaxations, from a learned potential's search, with the other methods as single points on those structures, scaled to their own lattices. They're at 0 K, with one guest in a small periodic cell. A guest is kept to its named sort of site, in the bulk too, though it may prefer another. In our tests on 6 cases at interfaces, twice the area moved the lowest segregation energy by 0.04 eV on average (8% of the mean size, and at most 0.11 eV), and the change in the work of separation by 0.07 eV on average (8% of the mean size, and at most 0.18 eV). Harder searches on other potentials found a form over 0.05 eV lower, in the bulk or at the interface, in none of 20 random cases, and on the faces in 4 of 20. None of those tests had a compound wire or SiO2. An added guest in a conducting compound has many forms. This sort missed its lab check, of the sign of a guest's effect on adhesion. With the guest in the lowest form that counted on either face, r²SCAN (in some cases r²SCAN+rVV10) had the right sign in 12 of 13 cases where it lowers a measured adhesion, and in 6 of 11 where it raises one (3 of 11 before we found values on oxides' faces unsound, and stopped counting them). With the guest kept on the wire's face those were 9 of 13 and 9 of 11. Most of the measurements are loose, and a bare face can be far more reactive than a real one."], "members": [{"member": "H as an interstitial", "note": "In r²SCAN, PBEsol and RPBE, on the faces, the cell without the guest is magnetic, and the guest can change its moments. The clean NiSi2 parts more easily within itself, so this isn't where the joint would break, and its own atoms may also gain by staying on the other face.", "r²SCAN": -0.06, "PBEsol": 0.09, "RPBE": -0.04}, {"member": "B as an interstitial", "note": "In r²SCAN, PBEsol and RPBE, on the faces, the cell without the guest is magnetic, and the guest can change its moments. The clean NiSi2 parts more easily within itself, so this isn't where the joint would break, and its own atoms may also gain by staying on the other face. In its form on the NiSi2 the guest has replaced a Si atom, which lies on the TiN, and its energy includes that move. In the form with the guest on the face of the other material, an atom of the wire has moved by 11 Å, as one has crossed to the other face.", "r²SCAN": 0.26, "PBEsol": 0.46, "RPBE": 0.33}, {"member": "C as an interstitial", "note": "In r²SCAN, PBEsol and RPBE, on the faces, the cell without the guest is magnetic, and the guest can change its moments. The clean NiSi2 parts more easily within itself, so this isn't where the joint would break, and its own atoms may also gain by staying on the other face.", "r²SCAN": 1.05, "PBEsol": 1.03, "RPBE": 0.99}, {"member": "N as an interstitial", "note": "In r²SCAN, PBEsol and RPBE, on the faces, the cell without the guest is magnetic, and the guest can change its moments. The clean NiSi2 parts more easily within itself, so this isn't where the joint would break, and its own atoms may also gain by staying on the other face.", "r²SCAN": 1.57, "PBEsol": 1.48, "RPBE": 1.3}, {"member": "O as an interstitial", "note": "In r²SCAN, PBEsol and RPBE, on the faces, the cell without the guest is magnetic, and the guest can change its moments. The clean NiSi2 parts more easily within itself, so this isn't where the joint would break, and its own atoms may also gain by staying on the other face.", "r²SCAN": 0.58, "PBEsol": 0.53, "RPBE": 0.22}, {"member": "F as an interstitial", "note": "In r²SCAN, PBEsol and RPBE, on the faces, the cell without the guest is magnetic, and the guest can change its moments. The clean NiSi2 parts more easily within itself, so this isn't where the joint would break, and its own atoms may also gain by staying on the other face.", "r²SCAN": -1.55, "PBEsol": -1.57, "RPBE": -1.61}], "agreement": {"margin": 0.05, "all methods": {"on_each_member's_sign": {"agree": 5, "disagree": 1}, "on_each_pair's_order": {"agree": 14, "disagree": 1}}, "PBEsol against r²SCAN": {"on_each_member's_sign": {"agree": 5, "disagree": 1}, "on_each_pair's_order": {"agree": 15, "disagree": 0}, "mean_difference": 0.0283, "mean_absolute_difference_as_percent_of_the_mean_size": 10.5, "mean_absolute_difference_in_changes_between_members_as_percent_of_their_mean_size": 10.6}, "RPBE against r²SCAN": {"on_each_member's_sign": {"agree": 5, "disagree": 0, "too_close_to_tell": 1}, "on_each_pair's_order": {"agree": 14, "disagree": 1}, "mean_difference": -0.11, "mean_absolute_difference_as_percent_of_the_mean_size": 16.6, "mean_absolute_difference_in_changes_between_members_as_percent_of_their_mean_size": 15.7}}}, {"quantity": "change in the ideal work of separation, in eV for each guest, when the interface is parted into two free faces, with the guest on the face of the other material", "methods_and_checks": ["r²SCAN relaxations, from a learned potential's search, with the other methods as single points on those structures, scaled to their own lattices. They're at 0 K, with one guest in a small periodic cell. A guest is kept to its named sort of site, in the bulk too, though it may prefer another. In our tests on 6 cases at interfaces, twice the area moved the lowest segregation energy by 0.04 eV on average (8% of the mean size, and at most 0.11 eV), and the change in the work of separation by 0.07 eV on average (8% of the mean size, and at most 0.18 eV). Harder searches on other potentials found a form over 0.05 eV lower, in the bulk or at the interface, in none of 20 random cases, and on the faces in 4 of 20. None of those tests had a compound wire or SiO2. An added guest in a conducting compound has many forms. This sort missed its lab check, of the sign of a guest's effect on adhesion. With the guest in the lowest form that counted on either face, r²SCAN (in some cases r²SCAN+rVV10) had the right sign in 12 of 13 cases where it lowers a measured adhesion, and in 6 of 11 where it raises one (3 of 11 before we found values on oxides' faces unsound, and stopped counting them). With the guest kept on the wire's face those were 9 of 13 and 9 of 11. Most of the measurements are loose, and a bare face can be far more reactive than a real one."], "members": [{"member": "H as an interstitial", "note": "In r²SCAN, PBEsol and RPBE, on the faces, the cell without the guest is magnetic, and the guest can change its moments. The clean NiSi2 parts more easily within itself, so this isn't where the joint would break, and its own atoms may also gain by staying on the other face.", "r²SCAN": -0.97, "PBEsol": -0.97, "RPBE": -0.96}, {"member": "B as an interstitial", "note": "In r²SCAN, PBEsol and RPBE, on the faces, the cell without the guest is magnetic, and the guest can change its moments. The clean NiSi2 parts more easily within itself, so this isn't where the joint would break, and its own atoms may also gain by staying on the other face. In its form on the NiSi2 the guest has replaced a Si atom, which lies on the TiN, and its energy includes that move. In the form with the guest on the face of the other material, an atom of the wire has moved by 11 Å, as one has crossed to the other face.", "r²SCAN": -0.46, "PBEsol": -0.05, "RPBE": -0.45}, {"member": "C as an interstitial", "note": "In r²SCAN, PBEsol and RPBE, on the faces, the cell without the guest is magnetic, and the guest can change its moments. The clean NiSi2 parts more easily within itself, so this isn't where the joint would break, and its own atoms may also gain by staying on the other face.", "r²SCAN": -0.98, "PBEsol": -0.9, "RPBE": -0.97}, {"member": "N as an interstitial", "note": "In r²SCAN, PBEsol and RPBE, on the faces, the cell without the guest is magnetic, and the guest can change its moments. The clean NiSi2 parts more easily within itself, so this isn't where the joint would break, and its own atoms may also gain by staying on the other face.", "r²SCAN": -1.76, "PBEsol": -1.74, "RPBE": -1.84}, {"member": "O as an interstitial", "note": "In r²SCAN, PBEsol and RPBE, on the faces, the cell without the guest is magnetic, and the guest can change its moments. The clean NiSi2 parts more easily within itself, so this isn't where the joint would break, and its own atoms may also gain by staying on the other face.", "r²SCAN": -2.49, "PBEsol": -2.53, "RPBE": -2.53}, {"member": "F as an interstitial", "note": "In r²SCAN, PBEsol and RPBE, on the faces, the cell without the guest is magnetic, and the guest can change its moments. The clean NiSi2 parts more easily within itself, so this isn't where the joint would break, and its own atoms may also gain by staying on the other face.", "r²SCAN": -2.52, "PBEsol": -2.55, "RPBE": -2.45}], "agreement": {"margin": 0.05, "all methods": {"on_each_member's_sign": {"agree": 5, "disagree": 0, "too_close_to_tell": 1}, "on_each_pair's_order": {"agree": 13, "disagree": 0, "too_close_to_tell": 2}}, "PBEsol against r²SCAN": {"on_each_member's_sign": {"agree": 5, "disagree": 0, "too_close_to_tell": 1}, "on_each_pair's_order": {"agree": 13, "disagree": 0, "too_close_to_tell": 2}, "mean_difference": 0.0733, "mean_absolute_difference_as_percent_of_the_mean_size": 6.3, "mean_absolute_difference_in_changes_between_members_as_percent_of_their_mean_size": 16.6}, "RPBE against r²SCAN": {"on_each_member's_sign": {"agree": 6, "disagree": 0}, "on_each_pair's_order": {"agree": 13, "disagree": 0, "too_close_to_tell": 2}, "mean_difference": -0.00333, "mean_absolute_difference_as_percent_of_the_mean_size": 2.4, "mean_absolute_difference_in_changes_between_members_as_percent_of_their_mean_size": 5.8}}}]}